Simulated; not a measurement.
{"formula": "La2NiTiO6", "space_group": "P2_1/c", "property": "dielectric response", "method": {"name": "r²SCAN+U (U = 2.4 eV on Ni and 1.4 eV on Ti) finite displacements for the vibrations and the Born charges, by forces and Berry phases, and HSE06 perturbation theory for the electronic permittivity, at 0 K, in its magnetic order", "program": "dft", "known_error": "In our tests of this method on magnetic insulators in which HSE06 gave a value, most of them with a U, the electronic permittivity was typically 5% from the measured one (12 crystals, whose mean errors reached 10%), and the static one typically 7% (15, many measured at room temperature, whose mean errors reached 21%)."}, "notes": ["The indices and the reflectance, at normal incidence, hold well below the gap and above the vibrations, and the polarisability is by Clausius and Mossotti's relation. A single permittivity is a mean over directions, and the single index and the reflectance follow from the mean electronic permittivity. The principal indices are listed lowest first, and the birefringence is their spread.", "Tensors have x along a and y in the plane of a and b, and a Born tensor is that of the atom at its site's listed position, with a row for each direction of the field. An element's sites are numbered in the structure's order.", "The listed frequencies are harmonic, at Γ and transverse, with each degenerate set given once. Stability away from Γ wasn't calculated.", "The remaining notes are on the crystal's structure and ground state.", "In our tests on oxides of divalent Mn or Ni, the gap in r²SCAN with a U was mostly too narrow, by up to 1.8 eV.", "r²SCAN+U can choose the wrong magnetic order, or give one to a crystal that really has none."], "caution": "Some of these results are doubtful; see the notes after them.", "values": {"static_permittivity": 29.0, "electronic_permittivity": 4.89, "ionic_permittivity": 24.1, "refractive_index": 2.21, "principal_refractive_indices": [2.2, 2.207, 2.226], "birefringence": 0.026, "reflectance_below_the_gap": 0.142, "electronic_polarisability_Å3_per_formula_unit": 16.4, "static_permittivity_tensor": [[28.5, 0, 0.8], [0, 29.7, 0], [0.8, 0, 28.7]], "electronic_permittivity_tensor": [[4.95, 0, 0.02], [0, 4.87, 0], [0.02, 0, 4.85]], "born_charges_e": [{"site": "La", "mean": 4.3, "tensor": [[4.49, 0.3, 0.15], [0.17, 4.25, 0], [-0.12, 0.14, 4.17]]}, {"site": "Ni", "mean": 2.24, "tensor": [[2.25, 0.09, -0.11], [-0.01, 2.23, 0.04], [0.04, 0.03, 2.24]]}, {"site": "Ti", "mean": 5.48, "tensor": [[5.55, 0.02, -0.11], [0.26, 5.39, -0.18], [0.31, 0, 5.5]]}, {"site": "O1", "mean": -2.7, "tensor": [[-3.14, 0.53, -0.2], [0.56, -2.69, 0.13], [-0.24, 0.02, -2.28]]}, {"site": "O2", "mean": -2.73, "tensor": [[-2.66, -0.58, -0.22], [-0.58, -3.22, -0.38], [-0.22, -0.34, -2.3]]}, {"site": "O3", "mean": -2.73, "tensor": [[-2.58, 0.21, 0.38], [0.19, -2.16, 0.11], [0.4, 0.16, -3.45]]}], "infrared_active_frequencies_cm-1": [84, 103, 106, 155, 156, 161, 169, 171, 204, 237, 239, 250, 260, 264, 269, 290, 295, 305, 319, 335, 351, 365, 366, 368, 418, 441, 478, 499, 510, 519, 523, 539, 550], "permittivity_that_each_adds": [0.01, 0.22, 0.08, 4.21, 4.22, 3.61, 0.06, 0.04, 0.0, 0.24, 0.2, 0.55, 1.82, 1.56, 1.24, 0.05, 0.02, 0.54, 0.21, 0.1, 0.79, 1.37, 0.89, 1.05, 0.14, 0.0, 0.04, 0.01, 0.31, 0.02, 0.31, 0.21, 0.0], "other_optical_frequencies_cm-1": [88, 103, 127, 136, 141, 148, 171, 179, 185, 254, 300, 309, 343, 372, 419, 427, 433, 482, 484, 493, 502, 627, 691, 710], "highest_polar_longitudinal_frequency_cm-1": 686}, "structure": {"cell": {"a": 5.552, "b": 5.588, "c": 9.622, "beta": 125.27}, "sites": [["La", "4e", 0.2422, 0.0353, 0.7492], ["Ni", "2a", 0, 0, 0], ["Ti", "2d", 0.5, 0, 0.5], ["O", "4e", 0.1808, 0.2066, 0.4596], ["O", "4e", 0.2521, 0.72, 0.4578], ["O", "4e", 0.3348, 0.0176, 0.2571]], "relaxed_in": "r²SCAN+U (U = 2.4 eV on Ni and 1.4 eV on Ti)", "starting_structure": "a calculated one from the Open Quantum Materials Database"}, "ground_state": {"method": "r²SCAN+U", "program": "dft", "energy_above_hull_meV_per_atom": 0, "magnetic_order": "antiferromagnetic"}, "notes_on_the_results": {"notes": ["Perturbation theory here doesn't take r²SCAN with spin, so the electronic permittivity is HSE06's, on the same structure. The field's k-mesh was a little too coarse. So HSE06's response is corrected by half of the change that PBEsol+U shows from that mesh to a converged one, since HSE06's electronic permittivity changed by about that share in our tests. Uncorrected, the mean electronic permittivity is 4.86.", "Of the 24.1 that the ions add to the mean permittivity, 4.22 comes from the vibration at 156 cm⁻¹ (kinetic energy 39% La, 31% O, 20% Ni and 10% Ti), 4.21 from that at 155 cm⁻¹ (38% La, 37% O and 18% Ni) and 3.61 from that at 161 cm⁻¹ (36% La, 31% O and 23% Ni). The lowest vibration that adds 0.1 or more is at 103 cm⁻¹ (87% La), and adds 0.22. The polar vibrations' mean frequency, weighted by what each adds and taken over inverse squares, is 193 cm⁻¹.", "The lowest optical vibration's kinetic energy is 92% La, and the highest one's 100% O.", "The structure's symmetry forbids piezoelectricity.", "For comparison, the crystal was relaxed again and calculated wholly in PBEsol, with a U of 6.2 eV on Ni. Its volume there is 1.6% smaller. That gives a mean electronic permittivity of 5.73 and a static one of 30.7, with the lowest vibration at 82 cm⁻¹. That relaxation, and any run in PBEsol with phonons or Berry phases, count in this record's times, but not in its values."]}, "run_times": {"this_property": ["r²SCAN+U finite-difference Γ-point phonons with their ground state (40 atoms, 16 k-points, spin-polarised): 54 min on 16 vCPUs (AMD EPYC).", "r²SCAN+U single point with Berry-phase polarisation, 31 runs (40 atoms, 36 k-points, spin-polarised): 1.8 to 6.0 min each on 16 vCPUs (AMD EPYC), summing to 2.4 h.", "HSE06 single point (40 atoms, 9 k-points, spin-polarised): 51 s on 16 vCPUs (AMD EPYC).", "HSE06 DFPT permittivity and Born charges with their ground state (40 atoms, 9 k-points, spin-polarised): 22 min on 32 vCPUs (AMD EPYC).", "PBEsol+U single point, 2 runs (40 atoms, spin-polarised): 49 s (16 k-points) and 71 s (80 k-points) on 4 vCPUs.", "PBEsol+U single point (40 atoms, 80 k-points, spin-polarised): 26 s on 16 vCPUs (AMD EPYC).", "PBEsol+U single point with band energies (40 atoms, 80 k-points, bands at 61 k-points, spin-polarised): 5 s on one H100 GPU.", "PBEsol+U single point with band energies, 3 runs (40 atoms, 80 k-points, spin-polarised): from 33 s (bands at 11 k-points) to 78 s (bands at 61 k-points) on 16 vCPUs, summing to 2.5 min.", "PBEsol+U DFPT permittivity and Born charges with their ground state (40 atoms, 9 k-points, spin-polarised): 3.9 min on 16 vCPUs (Intel Xeon).", "PBEsol+U DFPT permittivity and Born charges with their ground state (40 atoms, 16 k-points, 96-point k-mesh for the field's response in a reduced basis, spin-polarised): 7.6 min on one H100 GPU.", "PBEsol+U relaxation (40 atoms, 16 k-points, spin-polarised, 5 steps): 20 s on 16 vCPUs (AMD EPYC).", "PBEsol+U DFPT Γ-point phonons, permittivity and Born charges with their ground state (40 atoms, 16 k-points, 96-point k-mesh for the field's response in a reduced basis, spin-polarised): 48 min on 32 vCPUs (AMD EPYC).", "Together these used 92 vCPU-hours and 7.7 min of an H100."]}}